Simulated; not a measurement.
{"material": "amorphous SiO₂/largely crystalline HfO₂ with an oxide layer of 50% Pr and 50% Ti, at 3.6×10¹⁴ cations/cm²", "family": "thinner and thicker dipole layers between amorphous silica and largely crystalline hafnia", "design": {"dopant": "Pr", "codopant": "Ti", "share": 50, "cations": 4}, "added_cations_1e14_per_cm2": {"Pr": 1.81, "Ti": 1.81}, "method": "Learned potentials made this structure. NEP89 quenched the two films, and PET-MAD relaxed them, and then, with every mass set to 25 u, melted the middle of the stack at 5000 K, held it at 3200 K for 4.5 ps, cooled it to 1400 K in 9 ps and then to 100 K, and relaxed it. r²SCAN in our DFT code at 500 eV (PAW, Γ point, dipole correction) then relaxed it for up to 12 steps, towards 0.12 eV/Å. Atoms tagged 0 stayed where the potentials put them, and those tagged 2 moved as one body. The undoped stacks' and crystalline oxides' values were calculated beforehand in our DFT code, with the same PAW files. A threshold shift is the vacuum step of a blank, which is the same stack with a layer of HfO₂, less this stack's. The learned potential is poor for open 4f shells, so it melted La in place of Pr, and only the DFT relaxation tells the two apart. There Pr is trivalent, with its 4f electrons held in the core, so their levels are left out of the gap. The blank's layer has as many cations as this one. What HSE06 adds to the blank is taken from a blank with eight. No cell was tested for whether bonds still join the silica to the hafnia.", "check_against_measurements": "At this dose the method failed its check. With La, Al and Y, mean shifts from the blank were 0.165 V off, where predicting no shift gives 0.166, though the three came out in the measured order. From the stack with no layer, which wasn't the check's zero, they were 0.05 V off. The measured values were interpolated or scaled from other doses, and the other elements and quantities are unchecked at this one. No measured shift was compared for Pr. Measured with Ti alone, in other stacks: about +0.25 V for 1 nm of its oxide (Maeng et al., Applied Physics Letters 96, 082905, 2010).", "limits": "There is no silicon channel, gate metal or fixed charge, and the layer was put at the interface by hand. The potentials have no explicit long-range electrostatics. PET-MAD's energies favour large dipoles more than r²SCAN's do, so it probably exaggerates differences between layers. The slab's free faces can set its gap. The melt's height is fixed by an assumed volume for each oxide, which the added thickness mostly repeats.", "note": "This is one small glass. Its step scatters from glass to glass by 0.6 to 1.2 V, depending on the layer, so only the mean of many is a prediction. A state's shares are as our DFT code divides it among the atoms, and another division would give other shares.", "caution": "Some of these results are doubtful; see the notes after them.", "zero_of_the_shifts": "The blank only adds HfO₂ to HfO₂, which should shift nothing, yet its vacuum step lies 0.21 ± 0.05 V from that of the stack with no layer, for an unknown cause. So the zero of these shifts is unsure by about that much, and those from the blank were mostly more negative than the measured ones.", "threshold_shift_of_all_cells_V": {"mean": -0.266, "standard_error": 0.067, "cells": 128, "mean_from_the_stack_with_no_layer": -0.053}, "r2SCAN": {"vacuum_step_hafnia_less_silica_eV": -0.534, "slab_gap_eV": 3.675, "highest_filled_state_shares": {"O": 0.95, "Si": 0.0, "Hf": 0.05, "Pr": 0.0, "Ti": 0.0}, "lowest_empty_state_shares": {"O": 0.22, "Si": 0.01, "Hf": 0.02, "Pr": 0.0, "Ti": 0.75}, "threshold_shift_V": -0.821, "largest_force_left_eV_per_angstrom": 0.105, "dopants": {"Pr": {"effective_coordination_number": 5.73, "oxygen_bond_angstrom": 2.432, "share_of_its_oxygens_on_Si": 0.67, "share_of_its_oxygens_on_Hf": 0.5}, "Ti": {"effective_coordination_number": 4.03, "oxygen_bond_angstrom": 1.841, "share_of_its_oxygens_on_Si": 0.25, "share_of_its_oxygens_on_Hf": 0.75}}, "Si_O_Si_bridges": 42, "oxygens_on_one_Si": 12, "O_O_bonds": 0}, "structure_from_the_learned_potentials": {"cell_angstrom": [10.5, 10.5, 28.0], "elements": "O O O O O O Si Si O Si Si O Si Si O O O Si O O O O O Si O Si O O O O O O Si O O Si Si Si O Si O O O O Si O O O Si O O Si Si Si O Si O O O Si O Si O O O Si O O O Si O O O Hf O Hf O O Hf O O O O O Hf Hf O O O O O O Hf O Hf O O O O Hf O O O O O O Hf Hf Hf Hf O O Hf O O O Hf Hf O O O Hf O O O Hf Hf Hf O Hf O O O Hf Hf O O Hf O O O O O Hf O Pr Pr O O Ti O O O Ti O", "tags": "01001011010111000000111110000110010111011001010100001110001000111111111121122112221212221211211211112221111212112222212221212222212112111211211111111111111", "positions_angstrom": [[6.141, 8.973, 7.433], [8.153, 5.066, 12.792], [9.391, 1.949, 9.193], [10.166, 5.298, 6.387], [0.939, 7.808, 10.036], [6.963, 2.756, 8.546], [8.346, 3.198, 9.285], [3.651, 8.384, 13.401], [1.742, 6.793, 5.615], [4.379, 8.553, 10.532], [8.683, 5.002, 6.993], [8.934, 0.451, 11.221], [8.838, 3.705, 12.214], [4.66, 3.874, 16.586], [5.403, 3.307, 6.588], [3.148, 7.397, 7.792], [1.824, 9.548, 8.116], [3.17, 6.574, 6.387], [3.683, 3.306, 8.566], [4.172, 9.455, 9.182], [5.86, 8.939, 11.15], [10.398, 3.859, 11.888], [9.245, 6.906, 11.143], [3.302, 3.626, 10.127], [4.393, 6.992, 10.18], [0.199, 6.823, 6.138], [8.494, 9.266, 6.709], [4.538, 7.1, 5.659], [6.724, 8.22, 5.138], [4.61, 4.445, 10.807], [2.315, 4.067, 13.04], [7.877, 6.436, 6.772], [0.592, 8.653, 8.703], [3.032, 2.289, 10.953], [10.077, 9.801, 9.187], [9.046, 0.421, 9.621], [0.261, 7.461, 11.475], [5.615, 10.038, 12.298], [7.638, 0.006, 8.947], [7.906, 6.488, 11.959], [4.946, 9.447, 13.659], [3.407, 5.007, 6.639], [8.854, 4.558, 8.567], [1.058, 6.23, 12.167], [5.357, 8.448, 6.076], [7.614, 7.676, 13.021], [4.016, 9.436, 6.418], [4.566, 0.534, 11.608], [8.147, 7.855, 5.927], [7.968, 3.675, 6.308], [6.979, 1.038, 6.6], [7.304, 10.127, 7.421], [3.447, 1.482, 12.286], [5.36, 5.728, 10.062], [6.842, 0.451, 12.823], [4.506, 4.257, 7.554], [0.11, 7.644, 7.539], [5.345, 5.358, 8.468], [3.5, 0.702, 15.738], [3.329, 9.028, 7.867], [9.567, 7.525, 5.159], [6.842, 2.643, 6.936], [8.02, 3.431, 10.835], [8.559, 2.353, 13.112], [3.324, 8.677, 11.785], [8.444, 0.776, 12.695], [1.992, 4.536, 10.404], [9.104, 10.278, 13.745], [6.722, 6.078, 10.872], [1.324, 4.649, 11.921], [0.264, 8.705, 12.492], [4.222, 2.235, 13.516], [10.37, 3.549, 22.86], [2.412, 2.153, 15.007], [1.21, 5.746, 16.694], [10.368, 10.239, 21.335], [5.118, 9.121, 21.047], [6.797, 5.096, 19.265], [5.234, 6.327, 18.639], [5.118, 6.399, 20.848], [5.119, 3.869, 21.038], [6.866, 3.55, 22.858], [5.821, 3.334, 15.566], [8.618, 9.124, 21.042], [5.345, 1.47, 18.826], [6.868, 4.988, 21.328], [10.371, 6.355, 22.8], [10.366, 1.106, 22.812], [7.023, 2.378, 18.84], [1.617, 9.119, 21.043], [10.47, 5.088, 19.293], [3.35, 5.557, 19.136], [1.617, 7.647, 22.432], [10.01, 7.285, 18.21], [3.389, 9.712, 17.283], [8.619, 3.874, 21.046], [10.476, 10.437, 19.211], [3.376, 3.901, 15.562], [9.021, 6.839, 15.135], [6.762, 9.047, 17.559], [5.126, 1.148, 20.851], [8.618, 6.401, 20.845], [3.365, 8.795, 22.862], [6.786, 10.316, 19.25], [1.483, 0.007, 17.2], [5.409, 0.166, 17.204], [10.02, 2.64, 16.292], [1.618, 2.4, 22.437], [8.636, 5.807, 18.68], [5.118, 7.648, 22.435], [4.15, 6.888, 13.596], [10.102, 2.338, 18.417], [10.37, 4.986, 21.329], [3.369, 6.352, 22.804], [1.623, 6.396, 20.846], [10.366, 8.796, 22.859], [3.368, 10.233, 21.334], [0.048, 9.06, 17.517], [6.868, 6.356, 22.803], [6.869, 8.797, 22.861], [8.619, 1.154, 20.851], [1.388, 1.394, 18.63], [1.62, 3.867, 21.042], [4.379, 2.903, 17.851], [3.37, 3.546, 22.859], [3.369, 4.985, 21.329], [8.617, 7.651, 22.43], [5.12, 2.402, 22.433], [3.371, 1.104, 22.803], [8.515, 1.099, 18.617], [1.614, 1.147, 20.854], [4.782, 8.221, 17.855], [5.034, 5.396, 16.934], [6.868, 10.239, 21.336], [0.788, 9.957, 13.984], [2.466, 8.865, 14.382], [1.556, 2.55, 16.925], [8.619, 2.401, 22.437], [0.502, 1.344, 14.938], [8.348, 1.612, 16.54], [6.873, 1.107, 22.811], [3.361, 0.297, 19.002], [10.361, 4.048, 14.864], [1.517, 6.296, 18.574], [7.19, 7.23, 18.148], [6.05, 1.152, 15.18], [4.496, 4.708, 13.61], [2.017, 8.192, 17.95], [9.092, 4.651, 17.032], [10.156, 5.537, 15.812], [7.142, 9.076, 15.54], [8.65, 9.749, 17.654], [10.326, 8.993, 15.502], [8.494, 8.43, 14.532], [2.162, 0.869, 13.068]]}, "structure_after_r2SCAN": {"cell_angstrom": [10.5, 10.5, 28.0], "elements": "O O O O O O Si Si O Si Si O Si Si O O O Si O O O O O Si O Si O O O O O O Si O O Si Si Si O Si O O O O Si O O O Si O O Si Si Si O Si O O O Si O Si O O O Si O O O Si O O O Hf O Hf O O Hf O O O O O Hf Hf O O O O O O Hf O Hf O O O O Hf O O O O O O Hf Hf Hf Hf O O Hf O O O Hf Hf O O O Hf O O O Hf Hf Hf O Hf O O O Hf Hf O O Hf O O O O O Hf O Pr Pr O O Ti O O O Ti O", "tags": "01001011010111000000111110000110010111011001010100001110001000111111111121122112221212221211211211112221111212112222212221212222212112111211211111111111111", "positions_angstrom": [[6.141, 8.973, 7.433], [8.18, 5.105, 12.749], [9.391, 1.949, 9.193], [10.166, 5.298, 6.387], [0.976, 7.804, 10.02], [6.963, 2.756, 8.546], [8.344, 3.196, 9.287], [3.679, 8.415, 13.409], [1.742, 6.793, 5.615], [4.38, 8.557, 10.537], [8.683, 5.002, 6.993], [8.931, 0.472, 11.209], [8.839, 3.726, 12.189], [4.69, 3.953, 16.42], [5.403, 3.307, 6.588], [3.148, 7.397, 7.792], [1.824, 9.548, 8.116], [3.17, 6.574, 6.387], [3.683, 3.306, 8.566], [4.172, 9.455, 9.182], [5.879, 8.924, 11.126], [10.387, 3.839, 11.8], [9.277, 6.909, 11.076], [3.301, 3.629, 10.117], [4.387, 6.994, 10.178], [0.199, 6.823, 6.138], [8.494, 9.266, 6.709], [4.538, 7.1, 5.659], [6.724, 8.22, 5.138], [4.61, 4.454, 10.808], [2.287, 3.996, 13.009], [7.877, 6.436, 6.772], [0.592, 8.653, 8.703], [3.031, 2.264, 10.879], [10.077, 9.801, 9.187], [9.048, 0.423, 9.618], [0.288, 7.45, 11.454], [5.651, 10.043, 12.256], [7.638, 0.006, 8.947], [7.938, 6.516, 11.9], [4.966, 9.496, 13.626], [3.407, 5.007, 6.639], [8.854, 4.558, 8.567], [1.047, 6.203, 12.168], [5.357, 8.448, 6.076], [7.652, 7.734, 12.917], [4.016, 9.436, 6.418], [4.614, 0.531, 11.534], [8.147, 7.855, 5.927], [7.968, 3.675, 6.308], [6.979, 1.038, 6.6], [7.304, 10.127, 7.421], [3.474, 1.461, 12.201], [5.361, 5.739, 10.058], [6.858, 0.473, 12.805], [4.506, 4.257, 7.554], [0.11, 7.644, 7.539], [5.345, 5.358, 8.468], [3.506, 0.846, 15.603], [3.329, 9.028, 7.867], [9.567, 7.525, 5.159], [6.842, 2.643, 6.936], [7.99, 3.438, 10.827], [8.552, 2.386, 13.098], [3.332, 8.693, 11.791], [8.456, 0.808, 12.683], [2.003, 4.546, 10.395], [9.156, 10.3, 13.686], [6.735, 6.092, 10.837], [1.31, 4.624, 11.901], [0.308, 8.688, 12.473], [4.25, 2.259, 13.393], [10.382, 3.592, 22.706], [2.373, 2.28, 14.865], [1.219, 5.847, 16.535], [10.38, 10.282, 21.18], [5.131, 9.164, 20.893], [6.817, 5.144, 19.114], [5.254, 6.389, 18.505], [5.13, 6.442, 20.694], [5.131, 3.912, 20.884], [6.878, 3.592, 22.703], [5.811, 3.486, 15.316], [8.63, 9.167, 20.888], [5.346, 1.476, 18.668], [6.88, 5.03, 21.174], [10.383, 6.398, 22.646], [10.378, 1.148, 22.657], [7.018, 2.39, 18.69], [1.629, 9.162, 20.889], [10.494, 5.112, 19.135], [3.365, 5.588, 18.988], [1.63, 7.69, 22.277], [10.033, 7.343, 18.151], [3.381, 9.73, 17.094], [8.631, 3.917, 20.892], [10.502, 10.477, 19.065], [3.37, 4.001, 15.446], [8.963, 6.865, 15.073], [6.767, 9.078, 17.397], [5.138, 1.191, 20.696], [8.63, 6.444, 20.691], [3.377, 8.838, 22.708], [6.78, 10.342, 19.092], [1.485, 0.048, 17.016], [5.404, 0.18, 17.038], [9.978, 2.702, 16.16], [1.63, 2.443, 22.282], [8.654, 5.852, 18.537], [5.13, 7.691, 22.28], [4.182, 6.926, 13.587], [10.094, 2.344, 18.246], [10.382, 5.028, 21.174], [3.381, 6.395, 22.65], [1.635, 6.439, 20.692], [10.379, 8.839, 22.704], [3.38, 10.276, 21.179], [0.065, 9.095, 17.418], [6.88, 6.398, 22.648], [6.881, 8.84, 22.706], [8.631, 1.197, 20.696], [1.408, 1.424, 18.459], [1.632, 3.91, 20.888], [4.453, 2.92, 17.638], [3.382, 3.589, 22.705], [3.381, 5.028, 21.175], [8.63, 7.694, 22.276], [5.132, 2.444, 22.278], [3.383, 1.147, 22.649], [8.511, 1.128, 18.459], [1.626, 1.19, 20.699], [4.792, 8.265, 17.711], [5.067, 5.456, 16.813], [6.881, 10.282, 21.181], [0.819, 9.994, 13.948], [2.528, 8.921, 14.429], [1.537, 2.622, 16.78], [8.631, 2.444, 22.283], [0.495, 1.394, 14.81], [8.309, 1.662, 16.382], [6.885, 1.15, 22.657], [3.358, 0.339, 18.824], [10.385, 4.098, 14.705], [1.533, 6.336, 18.433], [7.21, 7.271, 17.988], [5.93, 1.22, 15.049], [4.517, 4.72, 13.513], [2.034, 8.244, 17.834], [9.137, 4.687, 16.887], [10.178, 5.589, 15.653], [7.142, 9.124, 15.392], [8.66, 9.779, 17.511], [10.348, 8.97, 15.404], [8.519, 8.471, 14.444], [2.188, 0.853, 12.968]]}, "notes_on_the_results": {"known_limit": "Where our DFT code holds a lanthanide's 4f shell in the core, it uses pslibrary's PAW files with an added f projector. That projector was set by agreement with VASP, so a repeat in VASP isn't wholly independent. "}, "run_times": ["melt and quench of 2 cells with the learned potential PET-MAD, 64 runs (155 atoms): 2,982 to 7,378 s each on 4 vCPUs (AMD EPYC, Intel Xeon).", "r²SCAN relaxation in our DFT code, 128 runs (155 atoms): 131 to 1,157 s each on 16 vCPUs (AMD EPYC, Intel Xeon).", "HSE06 single point in our DFT code, 4 runs (155 atoms): 582 to 663 s each on 16 vCPUs (AMD EPYC)."]}